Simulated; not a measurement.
{"formula": "Be5Te3Se2", "space_group": "I-4m2", "property": "band gap", "method": {"name": "HSE06, without phonons or spin–orbit coupling, but for the values that name the coupling", "program": "dft", "known_error": "In our tests on 150 semiconductors to which it gave 1 to 4 eV, HSE06 missed the measured gap by 0.3 eV on average, and was up to about 1 eV too narrow in ionic ones."}, "notes": ["The change that spin–orbit coupling makes to the gap is from HSE06 made self-consistent with it.", "In our tests on 16 gaps under 4 eV, HSE06 with the coupling was 0.2 eV narrower than measured on average, and it can be 1 eV narrower in an ionic crystal.", "Coordinates of k are in the reciprocal axes of the conventional cell."], "values": {"band_gap_eV": 2.66, "gap_type": "indirect", "valence_top_at": "Γ", "conduction_bottom_at": "zone-boundary point k = (0, 0, 1)", "least_direct_gap_eV": 2.7, "least_direct_gap_at": "Γ", "band_gap_with_spin_orbit_eV": 2.36, "least_direct_gap_with_spin_orbit_eV": 2.41}, "structure": {"cell": {"a": 3.871, "c": 27.198}, "sites": [["Be", "2a", 0, 0, 0], ["Be", "4e", 0, 0, 0.1968], ["Be", "4e", 0, 0, 0.4098], ["Te", "2c", 0, 0.5, 0.25], ["Te", "4f", 0, 0.5, 0.6437], ["Se", "4f", 0, 0.5, 0.0451]], "relaxed_in": "r²SCAN", "starting_structure": "a calculated one, made by putting other elements into a structure from the Materials Project or the Crystallography Open Database and relaxing it with the learned potential PET-OMat"}, "ground_state": {"method": "r²SCAN", "program": "dft", "energy_above_hull_meV_per_atom": 34, "band_gap_eV": 2.33, "band_gap_with_spin_orbit_eV": 2.06, "magnetic_order": "none"}, "notes_on_the_results": {"notes": ["At their nearest, the two edges' k-points lie 0.23 Å⁻¹ apart."]}, "run_times": {"this_property": ["HSE06 single point with band energies, 2 runs (10 atoms): 20 s (25 k-points, bands at 1 k-point) and 30 s (49 k-points, bands at 3 k-points) on 16 vCPUs.", "HSE06+SOC single point with band energies (10 atoms, 25 k-points, bands at 1 k-point): 2.6 min on 16 vCPUs (Intel Xeon).", "Together these used 55 vCPU-minutes."]}}